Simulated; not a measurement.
{"material": "amorphous Al₀.₅Sc₀.₅O₁.₂₉N₀.₁₄ on GaN", "family": "amorphous insulators on GaN and silicon carbide", "design": {"channel": "GaN", "host": "Sc", "guest": "Al", "share": 0.5, "nitrogen": 0.1}, "what": "one cell of amorphous Al₀.₅Sc₀.₅O₁.₂₉N₀.₁₄", "formula": "Al24Sc24N6O63", "method": "Quenched from the melt with the learned potential PET-MAD, which also gave the vibrations, and relaxed with its cell in r²SCAN (our DFT code). The gap with vibrations is from one snapshot, so its difference from the gap at rest is noisy. A gap is at Γ. It passes over one filled level for every 20 anions, and up to as many empty ones that are spread over fewer than ten atoms. The optical permittivity is from r²SCAN in VASP.", "check_against_measurements": {"summary": "Barriers for holes were compared with 18 photoemission values from three groups, mostly of simple oxides on GaN. A change of insulator within one group's values was 0.63 eV off, against 1.03 eV for predicting no change, but among the metal oxides alone it was hardly better than predicting no change. Barriers for electrons failed the same check (1.6 eV off, no better than no change), and oxynitrides, the interface's own dipole and the other properties are unchecked.", "properties": {"barrier for holes": {"bar": "missed, with an error in a change of 0.63 eV, where 0.5 was allowed and predicting no change gives 1.03", "least_change_taken_as_resolved": "0.65 eV"}}, "failed": {"barrier for electrons": "an error in a change of 1.63 eV, against a bar of 0.50 and 1.60 for predicting no change"}}, "known_limit": "Against 12 measured cases on GaN and SiC, ten of this method's conduction edges were within about 0.8 eV, as often high as low. MgO's was about 3 eV too low, and that of an oxide of Al and Ti 1.5 eV too high. So a change in the barrier for electrons between insulators was no better than predicting none.", "caveats": ["By our own rule, a cell is partly crystallised if its cations' strongest Bragg peak is over half a perfect crystal's. Glassy ones have 0.15 to 0.4 of it, and some lie between.", "The hybrid's gaps of these glasses can miss those of real films by about 2 eV either way. Silica's is 9.9 eV against a measured 8.9 (Afanas'ev and Stesmans, 2000), and MgO's barriers on GaN are 2.3 eV for holes and 0.1 for electrons, against a measured 1.2 and 2.8 (Supardan and colleagues, 2019)."], "quench_ps": 13.8, "partly_crystallised": false, "gap_ev": {"r2scan": 3.813, "hse06": 4.797, "dielectric_dependent_pbe0": 5.752, "dielectric_dependent_pbe0_with_vibrations": 5.423}, "cations": {"Al": {"anions_around": 4.333, "median_bond_angstrom": 1.804}, "Sc": {"anions_around": 5.708, "median_bond_angstrom": 2.128}}, "largest_force_left_ev_angstrom": 0.042, "structure_from_learned_potential": {"lattice_angstrom": [[11.276, 0.0, 0.0], [0.0, 11.276, 0.0], [0.0, 0.0, 11.276]], "sites_fractional": [["O", 0.7884, 0.3318, 0.3221], ["O", 0.8405, 0.7059, 0.1074], ["O", 0.1812, 0.8938, 0.7686], ["O", 0.16, 0.5821, 0.8733], ["Al", 0.1975, 0.7357, 0.5017], ["O", 0.3468, 0.3329, 0.1337], ["O", 0.2221, 0.0974, 0.5627], ["Al", 0.8378, 0.4689, 0.3705], ["Sc", 0.1435, 0.1437, 0.4089], ["Al", 0.5396, 0.5708, 0.937], ["O", 0.2915, 0.7918, 0.3842], ["Al", 0.6463, 0.3489, 0.9461], ["Sc", 0.1846, 0.2878, 0.6993], ["O", 0.5306, 0.2141, 0.2486], ["Al", 0.8865, 0.249, 0.0707], ["O", 0.1286, 0.1237, 0.7935], ["Al", 0.8851, 0.6271, 0.5706], ["Sc", 0.5655, 0.8695, 0.5185], ["Al", 0.4185, 0.3234, 0.2694], ["Al", 0.2071, 0.4214, 0.4372], ["O", 0.9127, 0.7231, 0.4514], ["O", 0.9136, 0.0285, 0.7399], ["O", 0.8311, 0.9504, 0.9663], ["O", 0.7579, 0.7498, 0.8543], ["Sc", 0.352, 0.8382, 0.7051], ["Sc", 0.8533, 0.1765, 0.3966], ["O", 0.1379, 0.9923, 0.2951], ["N", 0.2603, 0.6944, 0.6444], ["O", 0.7288, 0.2643, 0.0553], ["O", 0.1311, 0.2136, 0.0443], ["O", 0.4024, 0.8888, 0.1168], ["Al", 0.3763, 0.093, 0.5815], ["O", 0.1053, 0.3144, 0.5048], ["Sc", 0.0976, 0.586, 0.2646], ["Sc", 0.6542, 0.3485, 0.1943], ["O", 0.9023, 0.5499, 0.9216], ["Sc", 0.7268, 0.8223, 0.023], ["Sc", 0.9771, 0.0305, 0.9138], ["N", 0.5229, 0.4476, 0.2856], ["O", 0.0573, 0.6119, 0.0917], ["O", 0.3977, 0.2049, 0.6881], ["O", 0.4906, 0.7082, 0.2688], ["O", 0.4982, 0.9595, 0.3513], ["O", 0.079, 0.7713, 0.261], ["O", 0.908, 0.5504, 0.2582], ["Al", 0.6614, 0.4723, 0.6989], ["Sc", 0.8108, 0.7127, 0.3082], ["O", 0.334, 0.3297, 0.4019], ["O", 0.9632, 0.6642, 0.6993], ["O", 0.0024, 0.7842, 0.8954], ["N", 0.099, 0.9723, 0.0532], ["Sc", 0.0163, 0.7957, 0.0736], ["Sc", 0.6485, 0.7258, 0.7214], ["Al", 0.8961, 0.6812, 0.8435], ["Sc", 0.4827, 0.5666, 0.1539], ["O", 0.4764, 0.1602, 0.4804], ["Sc", 0.8417, 0.2267, 0.76], ["O", 0.4344, 0.5873, 0.4614], ["O", 0.5936, 0.9296, 0.9144], ["O", 0.9404, 0.1591, 0.193], ["O", 0.856, 0.253, 0.5631], ["Al", 0.2156, 0.6005, 0.0272], ["Al", 0.9072, 0.5512, 0.0846], ["O", 0.6838, 0.8826, 0.6503], ["Al", 0.727, 0.9379, 0.299], ["O", 0.2962, 0.4226, 0.6061], ["O", 0.7227, 0.3732, 0.8005], ["O", 0.3348, 0.0726, 0.922], ["N", 0.6203, 0.4798, 0.0489], ["O", 0.5756, 0.4367, 0.5681], ["O", 0.6466, 0.8951, 0.1713], ["O", 0.1905, 0.4401, 0.0393], ["Sc", 0.2289, 0.8562, 0.213], ["O", 0.677, 0.1359, 0.7857], ["Al", 0.2134, 0.172, 0.9178], ["Al", 0.1841, 0.3295, 0.156], ["Al", 0.9724, 0.3569, 0.5834], ["Sc", 0.2381, 0.9152, 0.9435], ["N", 0.0164, 0.3522, 0.737], ["O", 0.2509, 0.3162, 0.8639], ["Al", 0.0901, 0.099, 0.1612], ["Sc", 0.3928, 0.5807, 0.6356], ["O", 0.5538, 0.5634, 0.78], ["Al", 0.4807, 0.8475, 0.9815], ["O", 0.9869, 0.0683, 0.4586], ["Al", 0.5067, 0.8587, 0.2317], ["O", 0.4973, 0.7395, 0.6276], ["O", 0.1824, 0.1992, 0.2508], ["O", 0.717, 0.5673, 0.3927], ["Al", 0.5715, 0.5188, 0.4209], ["Sc", 0.0499, 0.4341, 0.9077], ["O", 0.3778, 0.8149, 0.8733], ["Al", 0.3554, 0.6553, 0.3423], ["O", 0.5566, 0.7119, 0.0109], ["N", 0.4922, 0.3057, 0.9158], ["Sc", 0.7356, 0.9737, 0.8024], ["O", 0.8702, 0.8917, 0.2729], ["O", 0.1909, 0.5874, 0.4316], ["Sc", 0.0092, 0.8923, 0.3848], ["O", 0.2086, 0.7646, 0.0446], ["Sc", 0.4928, 0.1505, 0.8424], ["O", 0.7463, 0.5955, 0.645], ["O", 0.6836, 0.8199, 0.3936], ["O", 0.9198, 0.4843, 0.5056], ["Al", 0.5487, 0.1066, 0.3554], ["O", 0.143, 0.4181, 0.2866], ["Sc", 0.0804, 0.0028, 0.6567], ["Al", 0.353, 0.3804, 0.9761], ["O", 0.1011, 0.8554, 0.538], ["O", 0.7061, 0.0784, 0.3648], ["O", 0.2895, 0.6088, 0.2052], ["Sc", 0.4366, 0.3216, 0.5553], ["O", 0.387, 0.542, 0.984], ["O", 0.4356, 0.9593, 0.6111], ["O", 0.9433, 0.3943, 0.0718], ["O", 0.9105, 0.1938, 0.9244], ["Sc", 0.1231, 0.7126, 0.768]]}, "structure_after_r2scan": {"lattice_angstrom": [[11.251, -0.009, 0.156], [-0.009, 11.492, 0.006], [0.156, 0.006, 11.052]], "sites_fractional": [["O", 0.787, 0.3335, 0.322], ["O", 0.8437, 0.6986, 0.1117], ["O", 0.1769, 0.8967, 0.7743], ["O", 0.1676, 0.5803, 0.8751], ["Al", 0.1935, 0.7394, 0.5057], ["O", 0.3363, 0.3192, 0.1347], ["O", 0.2299, 0.0859, 0.5618], ["Al", 0.8343, 0.4679, 0.3733], ["Sc", 0.146, 0.1408, 0.4132], ["Al", 0.5362, 0.5651, 0.9363], ["O", 0.2911, 0.7958, 0.3872], ["Al", 0.6447, 0.3536, 0.9432], ["Sc", 0.1828, 0.286, 0.6956], ["O", 0.5333, 0.2164, 0.243], ["Al", 0.8847, 0.2513, 0.0725], ["O", 0.1283, 0.1253, 0.7919], ["Al", 0.8853, 0.6271, 0.5737], ["Sc", 0.5743, 0.8732, 0.5197], ["Al", 0.4158, 0.3188, 0.266], ["Al", 0.213, 0.4214, 0.4435], ["O", 0.9139, 0.7208, 0.451], ["O", 0.9137, 0.0356, 0.7363], ["O", 0.8253, 0.9442, 0.953], ["O", 0.7562, 0.709, 0.8645], ["Sc", 0.3519, 0.8461, 0.7007], ["Sc", 0.8562, 0.1772, 0.3855], ["O", 0.1436, 0.9946, 0.2913], ["N", 0.2613, 0.7019, 0.6468], ["O", 0.729, 0.2734, 0.0521], ["O", 0.1263, 0.2113, 0.0452], ["O", 0.4071, 0.8868, 0.1138], ["Al", 0.3841, 0.0959, 0.5792], ["O", 0.1085, 0.3127, 0.5086], ["Sc", 0.097, 0.5897, 0.2766], ["Sc", 0.6529, 0.3551, 0.1954], ["O", 0.9133, 0.5343, 0.9298], ["Sc", 0.7316, 0.8091, 0.0137], ["Sc", 0.9726, 0.0345, 0.9141], ["N", 0.5134, 0.4459, 0.2884], ["O", 0.0636, 0.6119, 0.0988], ["O", 0.3898, 0.2124, 0.6829], ["O", 0.4909, 0.7121, 0.271], ["O", 0.4994, 0.9637, 0.3489], ["O", 0.0833, 0.773, 0.2666], ["O", 0.9123, 0.5478, 0.2628], ["Al", 0.6597, 0.4825, 0.6953], ["Sc", 0.8117, 0.7109, 0.3074], ["O", 0.3286, 0.3146, 0.4016], ["O", 0.9705, 0.6519, 0.7009], ["O", 0.9942, 0.7695, 0.9021], ["N", 0.0919, 0.9735, 0.0503], ["Sc", 0.0173, 0.794, 0.0797], ["Sc", 0.6415, 0.7382, 0.7372], ["Al", 0.8991, 0.66, 0.8474], ["Sc", 0.4814, 0.571, 0.1565], ["O", 0.4883, 0.164, 0.4796], ["Sc", 0.8422, 0.2339, 0.758], ["O", 0.4337, 0.5918, 0.4638], ["O", 0.603, 0.8863, 0.8874], ["O", 0.9251, 0.1522, 0.1924], ["O", 0.8591, 0.2541, 0.5616], ["Al", 0.2197, 0.6013, 0.0329], ["Al", 0.9178, 0.545, 0.0928], ["O", 0.6966, 0.879, 0.6475], ["Al", 0.7351, 0.9383, 0.2841], ["O", 0.2953, 0.427, 0.5991], ["O", 0.7206, 0.3794, 0.7942], ["O", 0.3349, 0.079, 0.9192], ["N", 0.6169, 0.4793, 0.0498], ["O", 0.5759, 0.4401, 0.5657], ["O", 0.6491, 0.8954, 0.1598], ["O", 0.1928, 0.4405, 0.0433], ["Sc", 0.2334, 0.8551, 0.216], ["O", 0.6698, 0.139, 0.791], ["Al", 0.2112, 0.1736, 0.9167], ["Al", 0.1717, 0.3323, 0.1604], ["Al", 0.9724, 0.3582, 0.5821], ["Sc", 0.2403, 0.9216, 0.946], ["N", 0.0144, 0.3494, 0.7391], ["O", 0.246, 0.3175, 0.8638], ["Al", 0.0804, 0.0987, 0.1625], ["Sc", 0.3913, 0.5869, 0.6408], ["O", 0.546, 0.5673, 0.7772], ["Al", 0.4816, 0.8341, 0.977], ["O", 0.9866, 0.0686, 0.4557], ["Al", 0.511, 0.8597, 0.2315], ["O", 0.4979, 0.7479, 0.6276], ["O", 0.145, 0.2102, 0.2578], ["O", 0.7132, 0.5666, 0.3842], ["Al", 0.5679, 0.5217, 0.4205], ["Sc", 0.0609, 0.4295, 0.9094], ["O", 0.3747, 0.8162, 0.8708], ["Al", 0.353, 0.6597, 0.3473], ["O", 0.5499, 0.702, 0.0152], ["N", 0.4888, 0.3174, 0.9118], ["Sc", 0.7375, 0.9822, 0.7933], ["O", 0.8783, 0.8878, 0.2607], ["O", 0.195, 0.5927, 0.4369], ["Sc", 0.0076, 0.8946, 0.3852], ["O", 0.2076, 0.7679, 0.0438], ["Sc", 0.4863, 0.1658, 0.8368], ["O", 0.7418, 0.6051, 0.6427], ["O", 0.6869, 0.8247, 0.3839], ["O", 0.9166, 0.4842, 0.5078], ["Al", 0.5545, 0.1074, 0.3483], ["O", 0.1508, 0.4272, 0.2932], ["Sc", 0.0823, 0.0018, 0.6575], ["Al", 0.3463, 0.3816, 0.9798], ["O", 0.0957, 0.8563, 0.5407], ["O", 0.7112, 0.0758, 0.3538], ["O", 0.2904, 0.6165, 0.2054], ["Sc", 0.4384, 0.325, 0.5488], ["O", 0.384, 0.5403, 0.9889], ["O", 0.4502, 0.9703, 0.6207], ["O", 0.9558, 0.3877, 0.086], ["O", 0.9074, 0.1937, 0.9249], ["Sc", 0.1247, 0.7136, 0.7774]]}, "run_times": ["r²SCAN and HSE06 on the channel's crystal in our DFT code (4 atoms): 11 s on 16 vCPUs (Intel Xeon).", "melt, quench and vibrations of the glass with PET-MAD, 6 runs (117 atoms): 1,244 to 2,709 s each on 4 vCPUs (AMD EPYC, Intel Xeon).", "r²SCAN relaxation of the glass in our DFT code, 6 runs (117 atoms): 104 to 461 s each on 16 vCPUs (AMD EPYC, Intel Xeon).", "levels of the glass in our DFT code, once with HSE06 and twice with dielectric-dependent PBE0, 6 runs (117 atoms): 221 to 596 s each on 16 vCPUs (AMD EPYC, Intel Xeon).", "melt and quench of the insulator on the channel with PET-MAD, 10 runs (298 atoms): 1,345 to 2,176 s each on 16 vCPUs (AMD EPYC).", "r²SCAN relaxation of the stack in our DFT code, 10 runs (388 atoms): 337 to 770 s each on 16 vCPUs (Intel Xeon)."]}